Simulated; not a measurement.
{"formula": "Cu2GaSe2S", "space_group": "Cc", "property": "relaxed structure and formation energy", "method": {"name": "r²SCAN", "program": "dft", "known_error": "On compounds other than oxides and halides in our tests, it missed measured formation enthalpies by 0.06 eV per atom and volumes by 1.6% on average. Its competing phases and elements may have used any of our builds. Put on one zero, their energies agreed within 0.13 meV per atom in nine of ten, but about one magnetic run in fifty ended in another state."}, "notes": ["A learned potential took the relaxation's first steps, and DFT finished it. No distortion of lower symmetry was looked for, except any that an order of spins or orbitals brings, so the crystal may be unstable against one.", "The hull is built from a list of measured and predicted phases of these elements, in the same method. Most of those were relaxed by a learned potential and then loosely by DFT, which in a few left the potential's cell as it was.", "In our tests the cohesive energies of 22 transition metals missed by 0.4 eV per atom on average, and a compound carries its elements' errors in proportion.", "The states at the Fermi level are averaged over about 0.1 eV.", "A label such as Cu1 counts that element's sites, in the structure's order.", "The formation energy is relative to fcc Cu, α-Ga, trigonal Se and orthorhombic S₈."], "values": {"formation_energy_eV_per_atom": -0.497, "energy_above_hull_meV_per_atom": 7, "cohesive_energy_eV_per_atom": 3.6, "band_gap_eV": 0.0, "states_at_fermi_level_per_eV_per_atom": 0.49, "unenhanced_sommerfeld_coefficient_mJ_per_K2_per_mol_of_atoms": 1.17, "density_g_per_cm3": 5.31, "volume_Å3_per_atom": 20.17, "magnetic_order": "none", "dimensions_of_bonding": 3, "is_polar": true, "nearest_neighbours_Å": {"Cu–S": 2.28, "Ga–S": 2.33, "Cu–Se": 2.37}, "neighbours": {"Cu1": "1 S at 2.29 Å and 3 Se at 2.37 Å [CuSSe₃ tetrahedron]", "Cu2": "1 S at 2.28 Å and 3 Se (1 at 2.37, 1 at 2.38 and 1 at 2.39 Å) [CuSSe₃ tetrahedron, angles 106 to 113°]", "Ga": "2 S at 2.33 and 2.34 Å and 2 Se at 2.40 Å [GaS₂Se₂ tetrahedron]", "Se1": "3 Cu (2 at 2.37 and 1 at 2.38 Å) and 1 Ga at 2.40 Å", "Se2": "3 Cu (2 at 2.37 and 1 at 2.39 Å) and 1 Ga at 2.40 Å", "S": "2 Cu at 2.28 and 2.29 Å and 2 Ga at 2.33 and 2.34 Å"}, "shortest_distances_of_other_pairs_Å": {"Cu–Cu": 3.71, "Cu–Ga": 3.75, "Ga–Ga": 3.81}, "lowest_mixture_of_other_formulas": [{"formula": "Cu2GaSe3", "space_group": "Cc", "share_of_atoms": 0.667, "formation_energy_eV_per_atom": -0.463, "structure_is_from": "OQMD"}, {"formula": "Cu2GaS3", "space_group": "Cc", "share_of_atoms": 0.333, "formation_energy_eV_per_atom": -0.585, "structure_is_from": "Alexandria"}], "energy_above_that_mixture_meV_per_atom": 7}, "structure": {"cell": {"a": 6.688, "b": 11.626, "c": 6.607, "beta": 109.55}, "sites": [["Cu", "4a", 0, 0.0838, 0], ["Cu", "4a", 0.0161, 0.2591, 0.4996], ["Ga", "4a", 0.0078, 0.4185, 0.0014], ["Se", "4a", 0.1273, 0.0846, 0.38], ["Se", "4a", 0.1378, 0.2485, 0.8799], ["S", "4a", 0.1364, 0.4192, 0.3771]], "relaxed_in": "r²SCAN", "before_relaxation": {"source": "a calculated one from the Open Quantum Materials Database", "space_group": "Cc", "cell": {"a": 6.767, "b": 11.705, "c": 6.662, "beta": 109.64}, "sites": [["Cu", "4a", 0, 0.0844, 0], ["Cu", "4a", 0.0151, 0.2581, 0.4983], ["Ga", "4a", 0.0085, 0.4191, 0.0018], ["Se", "4a", 0.1274, 0.0838, 0.3801], ["Se", "4a", 0.1386, 0.2481, 0.879], ["S", "4a", 0.1384, 0.418, 0.3788]]}}, "notes_on_the_results": {"notes": ["Through its 3 Se and 1 S, each Cu shares corners with 7 Cu (Cu–S/Se–Cu 108 to 114°) and 5 Ga. Through its 2 Se and 2 S, Ga shares corners with 10 Cu and 2 Ga (Ga–S–Ga 109°).", "Another structure of this formula, one from OQMD in space group Cc too but with its atoms arranged differently, lies 7 meV per atom below the crystal. That structure has a formation energy of −0.504 eV per atom and 20.2 Å³ per atom, and is listed with 12 atoms in its primitive cell. On its own mesh of k-points, that structure's gap is zero in r²SCAN.", "No lower state came from starting with parallel or opposed spins."]}, "run_times": {"relaxation_and_ground_state": ["The learned potential PET-MAD, first guess at the structure, which DFT may not use (12 atoms): 14 s on 4 vCPUs (AMD EPYC).", "r²SCAN single point, 3 runs (12 atoms): from 15 s (135 k-points, light settings) to 32 s (160 k-points, light settings) on 4 vCPUs (AMD EPYC), summing to 64 s.", "r²SCAN single point, 9 runs: from 15 s (12 atoms, 135 k-points, spin-polarised, light settings) to 31 s (24 atoms, 80 k-points, spin-polarised, light settings) on 16 vCPUs (AMD EPYC), summing to 3.4 min.", "r²SCAN relaxation (12 atoms, 180 k-points, 5 steps): 24 s on 16 vCPUs (AMD EPYC).", "r²SCAN single point with band energies (12 atoms, 192 k-points, bands at 269 k-points): 38 s on 16 vCPUs (AMD EPYC).", "Together these used 76 vCPU-minutes."]}}